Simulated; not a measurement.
{"formula": "Mn2RuAl", "space_group": "F-43m", "property": "optical response and colour of a metal", "method": {"name": "r²SCAN", "program": "dft", "known_error": "In our tests on 21 metals, its reflectance near 633 nm missed the measured one by 4 percentage points in the median, but by 19 to 28 in copper, TiN and AuAl₂, and in an earlier test by 38 in VN."}, "notes": ["The spectrum is that of independent particles, without local fields or spin–orbit coupling. The free electrons' damping isn't calculated, but taken as 0.1 eV. The transitions between bands are smeared by 0.1 eV, and their lifetimes, which would smooth peaks and dips, are left out.", "A reflectance is a flat surface's at normal incidence, and the colour is that of its mirror reflection in daylight. They and ε are means over polarisations. The film is free-standing and has that mean ε, and the sunlight is AM1.5G. The sphere is far smaller than the wavelength, and a value for a range is a mean over photon energy.", "These are the figures of the magnetic order that is given, and can change much with that order. The plasma energy and colour can be far off if the moments are false. Its magnetic order, with its orbitals, has less symmetry than the structure, and so adds to any difference between polarisations. Domains, or warmth, would average that part out.", "The lowest plasmon is taken as the first energy at which ε₁ rises through zero with an ε₂ under 2, or under 5 if that zero is sharp. The strongest peak of energy loss can lie far higher. Over 8 eV ε₁ often grazes zero, so the plasmon can be many eV wide, and another zero could have counted. Its energy hasn't been tested against measurement.", "The remaining notes are on the crystal's structure and ground state.", "r²SCAN can give a metal moments that are too large, or that the real one lacks, and can choose the wrong order.", "r²SCAN's large moments on Mn made several metals' volumes over 5% too large in our tests."], "caution": "The crystal's structure or ground state is in some doubt; see the notes after the results.", "values": {"unscreened_plasma_energy_of_free_electrons_eV": 3.72, "polarisation_of_plasmon_and_onset": "in the direction in which the crystal conducts best", "lowest_plasmon_eV": 17.72, "interband_onset_eV": null, "reflectance_percent": {"450 nm": 55, "550 nm": 54, "633 nm": 53, "650 nm": 53}, "permittivity_at_633_nm": {"ε1": 8.2, "ε2": 26}, "interband_ε2": {"0.5 eV": 27, "0.75 eV": 25, "1 eV": 22, "1.25 eV": 20, "1.5 eV": 23, "2 eV": 25, "3 eV": 16, "5 eV": 7.1}, "colour_CIELAB": {"L*": 78, "a*": -1, "b*": -1, "C*": 2}, "sunlight_absorbed_by_an_opaque_piece_percent": 45, "daylight_through_a_10_nm_film_percent": 17, "width_of_hyperbolic_range_eV": null, "absorption_of_a_small_sphere_in_water_um2_per_um3": {"400 to 700 nm": 12, "700 to 1350 nm": 4.6}, "mean_interband_ε2_from_800_to_2500_nm": 23}, "structure": {"cell": {"a": 6.054}, "sites": [["Mn", "4a", 0, 0, 0], ["Mn", "4c", 0.25, 0.25, 0.25], ["Ru", "4b", 0.5, 0.5, 0.5], ["Al", "4d", 0.75, 0.75, 0.75]], "relaxed_in": "r²SCAN", "starting_structure": "a calculated one from the Alexandria database"}, "ground_state": {"method": "r²SCAN", "program": "dft", "energy_above_hull_meV_per_atom": 17, "magnetic_order": "antiferromagnetic"}, "notes_on_the_results": {"notes": ["The free electrons' plasma energy is 3.72 eV (4.5 at 40° from b, 4.5 at 36° from c and 1.3 at 55° from a). The plasmon is given for light polarised in the direction in which the crystal conducts best. That polarisation's ε₁ first rises through zero at 0.97 eV, but with an ε₂ of 24 that is too damped to count as a plasmon. The lowest zero that is sharp, or has little loss, is the plasmon at 17.72 eV.", "Up to 8 eV, the mean ε₂ of the transitions between bands has local peaks of 26 at 0.5 eV and 26 at 1.9 eV. For light polarised in the direction in which the crystal conducts best, the ε₂ of the transitions between bands is already over 1 at 0.3 eV, the lowest energy that is looked at, so no onset is given. A clear window, in which it stays under 1 just above the plasmon, is looked for only where the plasmon lies under 5 eV.", "At 633 nm, by axis, ε is 6.9 + 20i at 35° from c, 6.9 + 20i at 43° from a and 11 + 38i at 55° from a. Depending on the polarisation, the reflectance runs from 49 to 60%, a contrast of 11 points.", "The absorption of a small sphere of it in water has no strong, clear peak between 0.5 and 5 eV, but rises to 71 μm² per μm³ by 5 eV. The sphere's plasmon needs ε₁ near −3.5 and a small ε₂.", "From 0.3 eV, the lowest energy that is looked at, to 0.41 eV the crystal is hyperbolic: ε₁ is negative for one polarisation and positive for another, and in both larger in size than ε₂. The loss matters least at 0.30 eV, where ε is −138 + 88i at 39° from c and 28 + 11i at 55° from a. Its upper end is set by the negative ε₁, and just beyond it ε is −64 + 65i at 35° from b.", "The order of its spins splits polarisations that the structure makes alike, so its contrast between polarisations and any hyperbolic range may owe something to that order, and aren't given as values.", "The remaining notes are on the crystal's structure and ground state.", "In its magnetic order, a distortion strains the crystal by up to 0.4% and shifts atoms by up to 0.07 Å, which is averaged out in the structure that is given."]}, "run_times": {"this_property": ["r²SCAN single point with independent-particle optics (8 atoms, 864 k-points, 115 bands, k·p interpolation between the k-points, spin-polarised): 2.6 min on 4 vCPUs (Intel Xeon)."]}}